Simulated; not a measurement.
{"formula": "AcAu3Si", "space_group": "I4mm", "property": "Mössbauer parameters", "of": {"nucleus": "197Au"}, "method": {"name": "r²SCAN", "program": "dft", "known_error": "Those of linear gold(I) were 11 to 38% too small, and those of square-planar gold(III) up to 1.9 mm/s off, most of all where the measured one is near zero."}, "notes": ["Spin–orbit coupling is left out, which can move the gradients at and beside Au. In our tests it moved some heavy elements' by next to nothing, and Bi's in Bi₂Se₃ by over half.", "The line was fitted to shifts from −1.47 to +2.45 mm/s, so one outside that range may be further off."], "values": {"sites": {"Au1": {"isomer_shift_mm_per_s": null, "quadrupole_splitting_mm_per_s": -1.89, "Vzz_1e21_V_per_m2": -17.8, "asymmetry": 0, "Vzz_axis": "along c (towards a neighbouring Si)"}, "Au2": {"isomer_shift_mm_per_s": null, "quadrupole_splitting_mm_per_s": -1.7, "Vzz_1e21_V_per_m2": -16.0, "asymmetry": 0.04, "Vzz_axis": "at right angles to c"}}}, "structure": {"cell": {"a": 4.626, "c": 10.242}, "sites": [["Ac", "2a", 0, 0, 0], ["Au", "2a", 0, 0, 0.409], ["Au", "4b", 0, 0.5, 0.2397], ["Si", "2a", 0, 0, 0.6447]], "relaxed_in": "r²SCAN", "starting_structure": "a calculated one from the Alexandria database"}, "ground_state": {"method": "r²SCAN", "program": "dft", "energy_above_hull_meV_per_atom": 0, "magnetic_order": "none"}, "notes_on_the_results": {"notes": ["The parameters are for atoms at rest. Velocities are for the γ ray of 77.3 keV. The splitting has the sign of eQVzz, for the ground level's tabulated quadrupole moment Q of +547 mb (Stone, IAEA, INDC(NDS)-0833, 2021). A site's number counts its element's sites in the structure's order.", "At Au1 the isomer shift comes out as +4.38 mm/s.", "At Au2 the isomer shift comes out as +3.54 mm/s.", "By Löwdin's projections in the DFT code, Au1's d orbitals hold 9.61 electrons, and dxy + dx²−y² − (dxz + dyz)/2 − dz² is +0.04, with z along the axis of Vzz; Au2's d orbitals hold 9.61 electrons, and dxy + dx²−y² − (dxz + dyz)/2 − dz² is +0.07, with z along the axis of Vzz. These counts move charge from anions to cations, so they compare only between sites with like neighbours, and to about 0.03 electron. A positive imbalance makes Vzz more positive, but uneven p orbitals, which aren't counted, often outweigh it.", "The isomer shift is against a source in Pt, from the density at the nucleus by a straight line that is fitted to the measured shifts of 12 sites. It misses those by nearly a fifth of their range, so the shift isn't given as a value."]}, "run_times": {"this_property": ["r²SCAN single point with electric field gradients (5 atoms, 3,888 k-points): 2.0 min on 4 vCPUs (Intel Xeon).", "r²SCAN single point with electric field gradients on a coarser k-mesh as a check (5 atoms, 2,025 k-points): 49 s on 4 vCPUs (Intel Xeon).", "r²SCAN single point (5 atoms, 864 k-points): 46 s on 4 vCPUs (Intel Xeon).", "Together these used 14 vCPU-minutes."]}}